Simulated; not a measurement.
{"formula": "LaGeTe3", "space_group": "P2_1/c", "property": "spin–orbit splittings at the band edges", "method": {"name": "r²SCAN with spin–orbit coupling", "program": "dft", "known_error": "In our tests on 11 semiconductors with no atom heavier than tellurium, r²SCAN's split-off energies were typically 5% under the measured ones (in Carrier and Wei, arXiv:cond-mat/0403409), while its gaps are usually too narrow, and its spin splittings have had only one test against measurement (Sakano et al., arXiv:1205.3005)."}, "notes": ["The bands, and so the gap, were made self-consistent with spin–orbit coupling, with no atom moved.", "The crystal has an inversion, which with time reversal keeps every level twofold, so no band's spins are split.", "Coordinates of k are in the reciprocal axes of the conventional cell.", "The remaining notes are on the crystal's structure and ground state.", "Without spin–orbit coupling, a narrow gap in r²SCAN+rVV10 of a compound of Sb, Te, Hg or Tl can be too wide as well as too narrow.", "With spin–orbit coupling a gap in r²SCAN+rVV10 is usually too narrow, so it needn't be nearer the real one than the gap without."], "caution": "The crystal's structure or ground state is in some doubt; see the notes after the results.", "values": {"r²SCAN_gap_without_the_coupling_eV": 1.07, "r²SCAN_gap_with_the_coupling_eV": 0.91, "valence_top_at": "Γ", "conduction_bottom_at": "zone-boundary point k = (0.5, 0, 0)", "valence_spin_splitting_meV": 0, "valence_spin_splitting_coefficient_α_eV_Å": 0, "conduction_spin_splitting_meV": 0, "conduction_spin_splitting_coefficient_α_eV_Å": 0}, "structure": {"cell": {"a": 7.444, "b": 8.519, "c": 12.468, "beta": 124.4}, "sites": [["La", "4e", 0.2093, 0.1235, 0.2504], ["Ge", "4e", 0.1408, 0.5952, 0.066], ["Te", "4e", 0.0923, 0.1784, 0.9385], ["Te", "4e", 0.2912, 0.6927, 0.9358], ["Te", "4e", 0.4258, 0.033, 0.7839]], "relaxed_in": "r²SCAN+rVV10", "starting_structure": "a calculated one from the Alexandria database"}, "ground_state": {"method": "r²SCAN+rVV10", "program": "dft", "energy_above_hull_meV_per_atom": 39, "magnetic_order": "none"}, "notes_on_the_results": {"notes": ["Without the coupling, neither edge is a threefold level that lies clear of the other bands, so no split-off energy is given.", "The remaining notes are on the crystal's structure and ground state.", "The ground state's band edges weren't searched for again with spin–orbit coupling, so its gap with that may be too wide."]}, "run_times": {"this_property": ["r²SCAN single point (20 atoms, 18 k-points): 34 s on 4 vCPUs (Intel Xeon).", "r²SCAN single point (20 atoms, 60 k-points): 9 s on 16 vCPUs (AMD EPYC).", "r²SCAN single point with band energies, 2 runs (20 atoms, 18 k-points): 9 s (bands at 21 k-points) and 23 s (bands at 69 k-points) on 16 vCPUs (AMD EPYC).", "r²SCAN single point with band energies, 2 runs (20 atoms, 18 k-points, bands at 9 k-points): 42 to 51 s each on 4 vCPUs (Intel Xeon).", "r²SCAN+SOC single point with band energies (20 atoms, 18 k-points, with a search for the band edges over many further k-points): 26 s on 16 vCPUs (AMD EPYC).", "Together these used 26 vCPU-minutes."]}}